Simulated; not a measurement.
{"film": "amorphous La₂Hf₂O₇", "guest": "Ni", "charge": "+1", "method": "Plane-wave PAW DFT in our DFT code, at Γ, in fixed periodic cells with one added atom of the guest. Many starts were proposed by a learned potential, and r²SCAN found every structure here, with a cutoff of 330 eV, coarse grids and a held total spin. Energies are single points at those structures, with a free spin and the program's search for lower electronic states, in r²SCAN, r²SCAN+rVV10 and PBEsol at 570 eV, and in HSE06 and DD-PBE0 at 510 eV. (The cutoffs are smooth, and the program's warnings quote their upper ends, 10% higher.) Another method may prefer another site, spin or path than r²SCAN's. DD-PBE0 is PBE0 with 1/ε∞ of exact exchange, here 0.24. A full shell with a wide gap was tested for a magnetic state only in r²SCAN. There is no spin–orbit coupling, and no thermal or zero-point term. A cell's highest filled and lowest empty Kohn–Sham levels are given where they lie at the guest, shifted for its images, which can put them outside the gap.", "cells": "The film is modelled by 6 periodic cells, with no surface, which were chosen from 8 for a low energy and a wide gap. First the learned potential PET-MAD-S 1.6 quenched them from the melt at a median rate of about 80 K/ps, with springs to keep hot anions from pairing. r²SCAN, in an earlier build of our DFT code, then aged each by keeping whichever of over 100 local disturbances lowered it, and r²SCAN+rVV10 relaxed it to zero stress. This record uses 2 of them.", "check_against_measurements": "This film and charge haven't been checked. In the method's main check, which it missed, singly charged ions' barriers in SiO₂ and As₂Se₃ were about a quarter too low. Six looser comparisons were from 56% too low to 31% too high, and four disputed or doubtful measurements were missed by factors of 2 to 9.", "known_errors": "Cells' barriers scatter by a median 21% of their mean. A missed chain leaves a barrier too high, and a missed site too low. Searched twice as hard from another seed, 11 barriers under 2.8 eV moved by a mean of 7% (37% at worst). Higher ones are usually too high: 11 moved by a mean of 12% (39% at worst), mostly downwards. The RPA, at r²SCAN's structures, differed from 113 full shells' barriers by a mean of 4%, and VASP's r²SCAN from 14 barriers by 1%. In cells four times as large, 9 barriers at charge +1 moved by a mean of 1.4%, and 3 other saddles weren't found again. Real films have rarer and deeper traps, and other defects, than a few small cells do.", "film_alone": {"atoms_in_a_cell": {"Hf": 20, "La": 20, "O": 70}, "density_g_per_cm3": 7.73, "r²SCAN_permittivity_at_Γ_as_a_median_of_three_cells": {"static": 21.91, "optical": 4.13}, "gap_at_Γ_eV": {"r²SCAN": 4.1, "r²SCAN+rVV10": 4.03, "PBEsol": 3.6, "HSE06": 5.19, "DD-PBE0": 5.84}}, "definitions": "A cell's barrier is the highest top on the lowest chain of hops found that takes the guest from its lowest site to a site at least 10 Å away, and counts from the lowest site. The search, in r²SCAN, pulled the guest from the low sites in many directions, ran elastic bands between some of them, converged the saddles that mattered, and relaxed to both sides of each. The other methods were run only at the first site and r²SCAN's one or two highest tops, so they can miss their own highest. It's that atom's own barrier, with no field and no other defect. The charge is the whole cell's, and the barrier has no correction for its images. The film's strain energy is that of its atoms as they stand, with the guest taken away, over the untouched film. Its lasting change compares the last site with the first, each emptied and relaxed. Two of the film's atoms count as bonded up to 0.33 Å over their covalent radii's sum, unless both are Si, Ge, B or P and they share two or more N, O or C neighbours. A bond is listed as broken or made only if their distance also changes by over 0.5 Å, and a metal's contacts with metals, Si or Ge aren't listed.", "this_charge's_mean_energy_over_the_stablest_at_mid-gap_eV": {"r²SCAN": 0.0, "HSE06": 0.25}, "mean_barrier_eV": {"r²SCAN": 1.34, "r²SCAN+rVV10": 1.36, "PBEsol": 1.06, "HSE06": 1.28, "DD-PBE0": 1.3}, "methods_spread_percent_of_r²SCAN's": 22, "methods_agree_on_the_cells'_order": true, "rates": {"about": "log₁₀ of the rate a second of such a move, from each method's mean barrier, with an assumed prefactor of 10¹³ a second, no field, and the film and the charge unchanged. An error of 0.2 eV is 1.5 powers of ten at 400 °C.", "100 °C": {"r²SCAN": -5.1, "r²SCAN+rVV10": -5.4, "PBEsol": -1.3, "HSE06": -4.3, "DD-PBE0": -4.6, "r²SCAN's_slowest_and_fastest_cells": [-7.5, -2.8]}, "400 °C": {"r²SCAN": 3.0, "r²SCAN+rVV10": 2.8, "PBEsol": 5.1, "HSE06": 3.4, "DD-PBE0": 3.3, "r²SCAN's_slowest_and_fastest_cells": [1.7, 4.2]}}, "by_cell": {"cell 1": {"search": "238 pulls and 13 bands met 82 sites and 25 converged saddles, in 7,209 force calls, of which the last 4,110 gained little or nothing.", "barrier_eV": {"r²SCAN": 1.17, "r²SCAN+rVV10": 1.2, "PBEsol": 0.93, "HSE06": 1.06, "DD-PBE0": 1.08}, "r²SCAN": {"lowest_site": {"film's_bonds_changed": "none", "neighbours_Å": "O 1.91, O 2.03, O 2.05, O 2.39, La 2.94", "guest's_Bader_charge_e": 0.67, "cell's_moment_μB": 1.0, "guest's_Hirshfeld_moment_μB": 0.91, "highest_filled_level": {"over_the_film's_valence_edge_eV": 1.48, "share_on_the_guest": 0.83}, "lowest_empty_level": {"over_the_film's_valence_edge_eV": 3.85, "share_on_the_guest": 0.64}, "film's_strain_energy_eV": 1.03, "atoms_within_3.6_Å_of_the_guest_xyz": "O 0.31 1.52 1.11; O 0.06 -1.68 -1.13; O -1.97 -0.54 0.21; O 2.12 0.36 -1.05; Hf 2.02 -1.73 -0.60; La -1.69 -0.30 -2.39; O 2.67 -0.82 1.19; La -0.95 -2.72 1.23; O 0.03 1.32 -3.01; La -1.75 2.65 1.07; La 1.96 2.79 -0.32; O -2.41 2.00 -1.57; O 0.43 -2.00 2.96"}, "highest_top": {"distance_from_the_lowest_site_Å": 10.3, "film's_bonds_changed_since_then": "none", "neighbours_Å": "O 1.88, O 1.99, O 2.03, O 2.40, La 2.62, La 3.00", "guest's_Bader_charge_e": 0.75, "cell's_moment_μB": 1.0, "guest's_Hirshfeld_moment_μB": 0.94, "highest_filled_level": {"over_the_film's_valence_edge_eV": 2.08, "share_on_the_guest": 0.74}, "lowest_empty_level": {"over_the_film's_valence_edge_eV": 3.55, "share_on_the_guest": 0.76}, "film's_strain_energy_eV": 1.27, "atoms_within_3.6_Å_of_the_guest_xyz": "O 1.84 0.21 -0.36; O -0.58 -0.51 1.83; O -0.16 -1.97 -0.47; O -2.05 1.07 -0.65; La 0.56 -0.61 -2.49; O 0.71 2.32 1.51; Hf -1.58 -2.26 0.92; La 2.02 0.57 2.11; La -1.64 1.98 1.56"}, "hops": [{"top_eV": 0.65, "top_is": "the highest point of a pull or a band, as no saddle converged", "neighbours_at_the_top_Å": "O 1.84, O 1.87, O 2.42", "next_site_eV": 0.28, "neighbours_there_Å": "O 1.89, O 1.89, O 1.98, La 2.76, La 3.32", "guest_moves_Å": 4.5, "film's_largest_move_Å": 0.5, "lesser_sites_passed": 2}, {"top_eV": 0.95, "neighbours_at_the_top_Å": "O 1.79, O 1.85, La 2.72", "next_site_eV": 0.17, "neighbours_there_Å": "O 1.79, O 1.89, O 2.01", "guest_moves_Å": 2.5, "film's_largest_move_Å": 1.0}, {"top_eV": 0.93, "neighbours_at_the_top_Å": "O 1.98, O 2.08, O 2.10, O 2.38, La 2.73", "next_site_eV": 0.32, "neighbours_there_Å": "O 1.85, O 1.94, O 2.00", "guest_moves_Å": 2.1, "film's_largest_move_Å": 1.0}, {"top_eV": 1.07, "neighbours_at_the_top_Å": "O 1.99, O 2.07, O 2.12, O 2.38", "next_site_eV": 0.42, "neighbours_there_Å": "O 1.92, O 2.00, O 2.02, O 2.36", "guest_moves_Å": 3.3, "film's_largest_move_Å": 1.1, "lesser_sites_passed": 2}, {"top_eV": 0.89, "neighbours_at_the_top_Å": "O 1.95, O 2.03, O 2.03", "next_site_eV": 0.22, "neighbours_there_Å": "O 1.92, O 1.98, O 2.02, O 2.27, La 2.83, La 2.91", "guest_moves_Å": 1.3, "film's_largest_move_Å": 2.1, "lesser_sites_passed": 1}, {"top_eV": 1.17, "neighbours_at_the_top_Å": "O 1.88, O 1.99, O 2.03, O 2.40, La 2.62, La 3.00", "next_site_eV": 1.05, "neighbours_there_Å": "O 1.97, O 2.02, O 2.12, O 2.16, La 2.56", "guest_moves_Å": 2.7, "film's_largest_move_Å": 0.5, "lesser_sites_passed": 1}], "film's_bonds_changed_at_the_end": "none", "lasting_change_in_the_film_eV": 0.0}}, "cell 2": {"search": "13 paths that a learned potential proposed, 1237 pulls and 34 bands met 354 sites and 120 converged saddles, in 38,591 force calls, of which the last 7,889 gained little or nothing. It had gone on from a lower site that was found after it first ended.", "barrier_eV": {"r²SCAN": 1.51, "r²SCAN+rVV10": 1.53, "PBEsol": 1.18, "HSE06": 1.5, "DD-PBE0": 1.52}, "r²SCAN": {"lowest_site": {"film's_bonds_changed": {"broken": {"Hf–O": 2, "La–O": 17}, "made": {"Hf–O": 1, "La–O": 17}}, "neighbours_Å": "O 1.88, O 1.97, O 2.06, La 3.19", "guest's_Bader_charge_e": 0.64, "cell's_moment_μB": 1.0, "guest's_Hirshfeld_moment_μB": 0.93, "highest_filled_level": {"over_the_film's_valence_edge_eV": 1.66, "share_on_the_guest": 0.85}, "lowest_empty_level": {"over_the_film's_valence_edge_eV": 3.56, "share_on_the_guest": 0.69}, "film's_strain_energy_eV": 1.43, "atoms_within_3.6_Å_of_the_guest_xyz": "O -1.60 -0.98 -0.05; O 0.92 0.38 1.71; O 1.15 1.08 -1.33; Hf -0.66 1.93 -2.18; O 2.89 -1.03 -0.25; O -2.22 2.02 -0.81; O -1.10 0.06 -2.93; Hf 1.17 -1.42 2.60; La -0.83 2.91 1.01; Hf -2.50 -0.95 1.84; Hf 2.53 -0.25 -2.08; O -0.80 -2.02 2.57; O 1.57 -2.14 -2.27; O -2.21 0.97 2.56; La -0.83 -2.38 -2.47"}, "highest_top": {"distance_from_the_lowest_site_Å": 2.6, "film's_bonds_changed_since_then": "none", "neighbours_Å": "O 1.90, O 1.90, O 2.19, O 2.42, La 2.55, La 2.77, La 2.92", "guest's_Bader_charge_e": 0.73, "cell's_moment_μB": 1.0, "guest's_Hirshfeld_moment_μB": 0.86, "highest_filled_level": {"over_the_film's_valence_edge_eV": 1.49, "share_on_the_guest": 0.81}, "lowest_empty_level": {"over_the_film's_valence_edge_eV": 3.31, "share_on_the_guest": 0.66}, "film's_strain_energy_eV": 1.92, "atoms_within_3.6_Å_of_the_guest_xyz": "O -0.27 -1.01 -1.58; O -0.14 1.07 1.56; O 1.94 0.95 -0.37; O -1.28 1.47 -1.43; O -0.37 -1.69 1.85; La 1.73 -0.63 1.77; La -2.46 0.82 0.99; La 0.94 1.12 -2.53; Hf -2.14 -0.21 -2.25; Hf 1.09 -2.42 -2.14; O 1.43 -3.20 -0.32"}, "hops": [{"top_eV": 1.51, "neighbours_at_the_top_Å": "O 1.90, O 1.90, O 2.19, O 2.42, La 2.55, La 2.77, La 2.92", "next_site_eV": 0.71, "neighbours_there_Å": "O 1.80, O 1.90, O 1.93", "guest_moves_Å": 4.0, "film's_largest_move_Å": 1.3, "lesser_sites_passed": 5}, {"top_eV": 1.36, "neighbours_at_the_top_Å": "O 1.84, O 1.92, O 2.24, La 2.67, La 2.68", "next_site_eV": 0.41, "neighbours_there_Å": "O 1.81, O 1.88, O 2.02", "guest_moves_Å": 2.6, "film's_largest_move_Å": 1.2}, {"top_eV": 0.68, "neighbours_at_the_top_Å": "O 1.85, O 1.85, La 3.12, La 3.26", "next_site_eV": 0.38, "neighbours_there_Å": "O 1.94, O 2.01, O 2.02, La 2.94", "guest_moves_Å": 1.3, "film's_largest_move_Å": 1.5, "lesser_sites_passed": 2}, {"top_eV": 1.01, "neighbours_at_the_top_Å": "O 1.78, O 1.85", "next_site_eV": 0.39, "neighbours_there_Å": "O 1.80, O 1.90, O 2.03", "guest_moves_Å": 2.5, "film's_largest_move_Å": 0.9, "lesser_sites_passed": 3}, {"top_eV": 1.25, "neighbours_at_the_top_Å": "O 2.03, O 2.13, O 2.19, O 2.44, La 2.81", "next_site_eV": 0.11, "neighbours_there_Å": "O 1.90, O 1.91, O 2.03, La 2.89", "guest_moves_Å": 3.4, "film's_largest_move_Å": 1.6, "lesser_sites_passed": 3}, {"top_eV": 1.39, "neighbours_at_the_top_Å": "O 1.75, O 1.80, La 2.67, La 2.69", "next_site_eV": 0.44, "neighbours_there_Å": "O 1.98, O 2.02, O 2.04, O 2.04, La 2.86", "guest_moves_Å": 3.5, "film's_largest_move_Å": 1.3, "lesser_sites_passed": 3}], "film's_bonds_changed_at_the_end": {"broken": {"Hf–O": 1, "La–O": 20}, "made": {"Hf–O": 4, "La–O": 20}}, "lasting_change_in_the_film_eV": -0.34}}}, "run_times": ["further relaxations at one charge, in r²SCAN at the searches' cutoff, in our DFT code, 2 runs (111 atoms): 202 to 207 s each on one H100.", "a stretch of the search for hops, in r²SCAN at the searches' cutoff, in our DFT code, 6 runs (111 atoms): 1,261 to 4,234 s each on one H100.", "bands that could complete a lower chain, in r²SCAN at the searches' cutoff, in our DFT code, 3 runs (111 atoms): 74 to 159 s each on one H100.", "single points in r²SCAN, with the search for lower states, in our DFT code, 8 runs (110 to 111 atoms): 137 to 1,520 s each on 8 vCPUs (AMD EPYC 9755).", "single points in r²SCAN, then r²SCAN+rVV10, then PBEsol, with the search for lower states, in our DFT code, 6 runs (111 atoms): 382 to 1,155 s each on 8 vCPUs (AMD EPYC 9755).", "single points in HSE06, then DD-PBE0, with the search for lower states, in our DFT code, 6 runs (111 atoms): 37 to 51 s each on one H100.", "relaxations of the film with the guest taken out, in r²SCAN at the searches' cutoff, in our DFT code, 3 runs (110 atoms): 336 to 904 s each on 4 vCPUs (AMD EPYC 9755).", "searches for saddles and their ends with a learned potential, and not DFT, 2 runs (111 atoms): 295 to 384 s each on one shared H100.", "saddles from proposed paths, in r²SCAN at the searches' cutoff, in our DFT code (111 atoms): 568 s on one H100."]}